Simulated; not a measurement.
{"formula": "LaAuZn2Ge", "space_group": "I4mm", "property": "relaxed structure and formation energy", "method": {"name": "r²SCAN", "program": "our DFT code", "known_error": "On alloys and other crystals with few anions or none in our tests, it missed measured formation enthalpies by 0.05 eV per atom and volumes by 1.5% on average. Its competing phases and elements may have used one too. Put on one zero, their energies agreed within 0.13 meV per atom in nine of ten, but about one magnetic run in fifty ended in another state."}, "notes": ["A learned potential took the relaxation's first steps, and DFT finished it. No distortion of lower symmetry was looked for, except any that an order of spins or orbitals brings, so the crystal may be unstable against one.", "The values with spin–orbit coupling rest on a further run, with no atom moved. All the others leave it out. In our tests on six compounds, our DFT code and VASP differed by 0.01 eV per atom on average in the coupling's effect on the formation energy.", "The hull is built from a list of measured and predicted phases of these elements, in the same method. Most of those were relaxed by a learned potential and then loosely by DFT, which in a few left the potential's cell as it was.", "In our tests the cohesive energies of 22 transition metals missed by 0.4 eV per atom on average, and a compound carries its elements' errors in proportion.", "The states at the Fermi level are averaged over about 0.1 eV.", "The formation energy is relative to double hcp La, fcc Au, hcp Zn and diamond Ge.", "Our list of phases has no other structure of this formula, so none was compared."], "values": {"formation_energy_eV_per_atom": -0.65, "energy_above_hull_meV_per_atom": 0, "cohesive_energy_eV_per_atom": 3.48, "band_gap_eV": 0.0, "states_at_fermi_level_per_eV_per_atom": 0.41, "unenhanced_sommerfeld_coefficient_mJ_per_K2_per_mol_of_atoms": 0.95, "density_g_per_cm3": 8.88, "volume_Å3_per_atom": 20.17, "magnetic_order": "none", "formation_energy_with_spin_orbit_eV_per_atom": -0.664, "band_gap_with_spin_orbit_eV": 0.0, "states_at_fermi_level_with_spin_orbit_per_eV_per_atom": 0.4, "dimensions_of_bonding": 3, "is_polar": true, "nearest_neighbours_Å": {"Au–Ge": 2.57, "Au–Zn": 2.59, "La–Ge": 3.22}, "neighbours": {"La": "4 Ge at 3.22 Å, 4 Au at 3.34 Å and 8 Zn (4 at 3.40 and 4 at 3.60 Å)", "Au": "1 Ge at 2.57 Å, 4 Zn at 2.59 Å and 4 La at 3.34 Å", "Zn": "2 Au at 2.59 Å, 2 Ge at 2.61 Å, 4 Zn at 3.02 Å and 4 La (2 at 3.40 and 2 at 3.60 Å) [distorted cuboctahedron]", "Ge": "1 Au at 2.57 Å, 4 Zn at 2.61 Å and 4 La at 3.22 Å"}, "lowest_mixture_of_other_formulas": [{"formula": "LaAuGe", "space_group": "P6_3mc", "share_of_atoms": 0.36, "formation_energy_eV_per_atom": -0.977, "structure_is_from": "the Materials Project"}, {"formula": "La2Zn6Ge3", "space_group": "P-62m", "share_of_atoms": 0.293, "formation_energy_eV_per_atom": -0.513, "structure_is_from": "the Materials Project"}, {"formula": "LaAu4Zn9", "space_group": "I4/mcm", "share_of_atoms": 0.187, "formation_energy_eV_per_atom": -0.386, "structure_is_by_analogy": true}, {"formula": "LaAu2Zn9", "space_group": "I4_1/amd", "share_of_atoms": 0.16, "formation_energy_eV_per_atom": -0.356, "structure_is_from": "Alexandria"}], "energy_above_that_mixture_meV_per_atom": -18}, "structure": {"cell": {"a": 4.264, "c": 11.091}, "sites": [["La", "2a", 0, 0, 0], ["Au", "2a", 0, 0, 0.3712], ["Zn", "4b", 0, 0.5, 0.2389], ["Ge", "2a", 0, 0, 0.6027]], "relaxed_in": "r²SCAN", "before_relaxation": {"source": "a guess, made by putting other elements into another crystal's structure, and relaxing or resizing it with learned potentials", "space_group": "I4mm", "cell": {"a": 4.242, "c": 11.135}, "sites": [["La", "2a", 0, 0, 0], ["Au", "2a", 0, 0, 0.3718], ["Zn", "4b", 0, 0.5, 0.2367], ["Ge", "2a", 0, 0, 0.6025]]}}, "notes_on_the_results": {"notes": ["The relaxed crystal is itself among the listed phases, one built by analogy with a form of BaAuZn₂Ge.", "No lower state came from starting with parallel or opposed spins."]}, "run_times": {"relaxation_and_ground_state": ["The learned potential PET-MAD, first guess at the structure, which DFT may not use (5 atoms): 11 s on 4 vCPUs (Intel Xeon).", "Our DFT code, r²SCAN single point, 10 runs: from 9 s (5 atoms, 400 k-points, light settings) to 56 s (10 atoms, 200 k-points, spin-polarised, light settings) on 4 vCPUs (AMD EPYC), summing to 3.1 min.", "Our DFT code, r²SCAN single point (10 atoms, 256 k-points, spin-polarised, light settings): 36 s on 16 vCPUs (AMD EPYC).", "Our DFT code, r²SCAN relaxation, 2 runs (5 atoms, 4 steps): 18 s (400 k-points) and 28 s (864 k-points) on 4 vCPUs (AMD EPYC).", "Our DFT code, r²SCAN single point with band energies (5 atoms, 512 k-points, bands at 187 k-points): 20 s on 4 vCPUs (AMD EPYC).", "Our DFT code, r²SCAN single point with density of states (5 atoms, 243 k-points, 1,944-point k-mesh for the density of states): 17 s on 4 vCPUs (AMD EPYC).", "Our DFT code, r²SCAN+SOC single point with density of states (5 atoms, 243 k-points, 1,944-point k-mesh for the density of states): 18 s on 16 vCPUs (AMD EPYC).", "Together these used 33 vCPU-minutes."]}}